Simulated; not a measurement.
{"formula": "CoCd4Po5", "space_group": "I-4", "property": "effective masses", "method": {"name": "r²SCAN+rVV10 without spin–orbit coupling or phonons, as the bare bands' conductivity masses, averaged over each edge's carriers at 300 K", "program": "The DFT code and BoltzTraP2 26.3.1", "known_error": "We have no test on magnets, whose masses depend strongly on the functional."}, "notes": ["A carrier's mass is the harmonic mean over directions.", "The distance to the next band is the least at one k-point, among the states within 0.1 eV of the edge.", "The moments are held in their order, which a real crystal may have lost at 300 K. Another order, even of nearly the same energy, can halve or double a heavy mass.", "The remaining notes are on the crystal's structure and ground state.", "Nearly all the compounds of Po from which the hull is built are copies of like elements' compounds, so a missing competing phase is likelier than usual.", "r²SCAN puts the magnetic metals Cr, Fe and Co too low in energy beside many of their compounds, so one that has been made can seem unstable, most of all where that element is among its competing phases.", "Without spin–orbit coupling, the gap in r²SCAN+rVV10 of a compound of Pb, Bi or Po can be far wider than the real one, as it is in PbTe and Bi₂Te₃.", "With spin–orbit coupling a gap in r²SCAN+rVV10 is usually too narrow, so it needn't be nearer the real one than the gap without.", "r²SCAN+rVV10 can choose the wrong magnetic order, or give one to a crystal that really has none."], "caution": "Some of these results are doubtful; see the notes after them.", "structure": {"cell": {"a": 10.409, "c": 6.594}, "sites": [["Co", "2a", 0, 0, 0], ["Cd", "8g", 0.1003, 0.2944, 0.5005], ["Po", "2c", 0, 0.5, 0.25], ["Po", "8g", 0.0929, 0.8111, 0.7702]], "relaxed_in": "r²SCAN+rVV10", "starting_structure": "a calculated one, made by putting other elements into a structure from the Materials Project or the Crystallography Open Database, with its cell estimated from like compounds, by learned potentials and a fit to DFT's volumes"}, "values": {"electron_mass_mₑ": 0.085, "electron_masses_by_direction_mₑ": {"in the ab plane": 0.083, "along c": 0.091}, "electron_density_of_states_mass_mₑ": 0.074, "effective_density_of_conduction_states_at_300_K_per_cm3": 5e+17, "distance_to_the_next_conduction_band_of_its_spin_eV": 0.9, "hole_mass_mₑ": 1.2, "hole_masses_by_direction_mₑ": {"in the ab plane": 1.5, "along c": 0.8}, "hole_density_of_states_mass_mₑ": 5.4, "effective_density_of_valence_states_at_300_K_per_cm3": 3.1e+20, "distance_to_the_next_valence_band_of_its_spin_eV": 0.0}, "ground_state": {"method": "r²SCAN+rVV10", "program": "dft", "energy_above_hull_meV_per_atom": 81, "magnetic_order": "antiferromagnetic"}, "notes_on_the_results": {"notes": ["Spin–orbit coupling, which is left out, takes much of r²SCAN+rVV10's gap, so the real masses may be far from these, and even several times lighter.", "The real crystal may be a metal, without these band edges.", "The magnetic cell is twice as large as the crystal's primitive cell. That folds the bands, so the next band can be the same one, brought from another wavevector.", "The remaining notes are on the crystal's structure and ground state.", "Two compounds that might be among its lowest competing phases, Co₇Po₁₀ (structure by analogy, space group P-1, with 34 atoms in its primitive cell) and Co₁₉Po₃₄ (structure by analogy, space group P-1, with 53 atoms in its primitive cell), went uncalculated, so the energy above the hull may be too low."]}, "run_times": {"this_property": ["r²SCAN+rVV10 single point with band energies, 7 runs (20 atoms, 54 k-points, spin-polarised): from 97 s (bands at 1 k-point) to 32 min (bands at 320 k-points) on 16 vCPUs, summing to 1.7 h.", "BoltzTraP2, band interpolation and Boltzmann transport (20 atoms, 12 bands, 617 irreducible k-points): 10 s on 4 vCPUs (AMD EPYC).", "Together these used 28 vCPU-hours."]}}